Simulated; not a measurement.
{"formula": "Hf2Sb2S7", "space_group": "Imm2", "property": "spin–orbit splittings at the band edges", "method": {"name": "r²SCAN with spin–orbit coupling", "program": "dft", "known_error": "In our tests on 11 semiconductors with no atom heavier than tellurium, r²SCAN's split-off energies were typically 5% under the measured ones (in Carrier and Wei, arXiv:cond-mat/0403409), while its gaps are usually too narrow, and its spin splittings have had only one test against measurement (Sakano et al., arXiv:1205.3005)."}, "notes": ["The bands, and so the gap, were made self-consistent with spin–orbit coupling, with no atom moved.", "Coordinates of k are in the reciprocal axes of the conventional cell.", "The remaining notes are on the crystal's structure and ground state.", "The gap in r²SCAN+rVV10 is typically 20 to 30% too narrow, by our tests."], "caution": "The crystal's structure or ground state is in some doubt; see the notes after the results.", "structure": {"cell": {"a": 3.657, "b": 13.549, "c": 11.287}, "sites": [["Hf", "2a", 0, 0, 0], ["Hf", "2b", 0, 0.5, 0.2073], ["Sb", "4d", 0, 0.2152, 0.4946], ["S", "2a", 0, 0, 0.5453], ["S", "4d", 0, 0.1114, 0.8259], ["S", "4d", 0, 0.3078, 0.1411], ["S", "4d", 0, 0.3897, 0.5859]], "relaxed_in": "r²SCAN+rVV10", "starting_structure": "a calculated one from the Alexandria database"}, "values": {"r²SCAN_gap_without_the_coupling_eV": 1.27, "r²SCAN_gap_with_the_coupling_eV": 1.26, "valence_top_at": "near k = (0, 0.02, 0.75)", "conduction_bottom_at": "near k = (0, 0.04, 0.29)", "valence_spin_splitting_meV": 4, "conduction_spin_splitting_meV": 5}, "ground_state": {"method": "r²SCAN+rVV10", "program": "dft", "energy_above_hull_meV_per_atom": 116, "magnetic_order": "none"}, "notes_on_the_results": {"notes": ["Without the coupling, neither edge is a threefold level that lies clear of the other bands, so no split-off energy is given.", "Spins at the valence edge: the band's two branches lie 4.3 meV apart. The edge lies 0.140 Å⁻¹ from the zone-boundary point k = (0, 1, 0), where time reversal makes them meet, and 5.8 meV higher than the band there. That is more than the splitting, so the edge has been moved by something else, and no linear coefficient describes it. Close to that point the band's branches part by 2αk, with α of 0.29 eV Å along [0 1 0], 0.09 along [1 0 0], and next to nothing at right angles to both, which doesn't count as the edge's.", "Spins at the conduction edge: the band's two branches lie 5.4 meV apart. The edge lies 0.164 Å⁻¹ from Γ, where time reversal makes them meet, and 6.1 meV lower than the band there. That is more than the splitting, so the edge has been moved by something else, and no linear coefficient describes it. Close to Γ the band's branches part by 2αk, with α of 0.21 eV Å along [0 1 0], 0.06 along [1 0 0], and next to nothing at right angles to both, which doesn't count as the edge's.", "The remaining notes are on the crystal's structure and ground state.", "The crystal's relaxation moved far from the starting structure."]}, "run_times": {"this_property": ["r²SCAN single point, 2 runs (11 atoms): 10 s (40 k-points) and 23 s (160 k-points) on 4 vCPUs (AMD EPYC).", "r²SCAN single point with band energies, 3 runs (11 atoms, 40 k-points): from 17 s (bands at 14 k-points) to 24 s (bands at 44 k-points) on 4 vCPUs (AMD EPYC), summing to 59 s.", "r²SCAN+SOC single point with band energies (11 atoms, 40 k-points, with a search for the band edges over many further k-points): 50 s on 16 vCPUs (AMD EPYC).", "Together these used 19 vCPU-minutes."]}}